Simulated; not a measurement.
{"material": "amorphous SiO₂/largely crystalline HfO₂ with an oxide layer of 75% Gd and 25% Dy", "family": "dipole layers between amorphous silica and largely crystalline hafnia", "design": {"dopant": "Dy", "codopant": "Gd", "share": 75}, "added_cations_1e14_per_cm2": {"Dy": 1.81, "Gd": 5.44}, "method": "Learned potentials made this structure. NEP89 quenched the two films, and PET-MAD relaxed them, and then, with every mass set to 25 u, melted the middle of the stack at 5000 K, held it at 3200 K for 4.5 ps, cooled it to 1400 K in 9 ps and then to 100 K, and relaxed it. r²SCAN in VASP at 420 eV (PAW, Γ point, dipole correction) then relaxed it for up to 12 steps, towards 0.12 eV/Å. Atoms tagged 0 stayed where the potentials put them, and those tagged 2 moved as one body. A threshold shift is the vacuum step of a blank, which is the same stack with a layer of HfO₂, less this stack's. The learned potential is poor for open 4f shells, so it melted Y in place of Dy, and only the DFT relaxation tells the two apart. There Dy is trivalent, with its 4f electrons held in the core, so their levels are left out of the gap. The learned potential is poor for open 4f shells, so it melted Y in place of Gd, and only the DFT relaxation tells the two apart. There Gd is trivalent, with its 4f electrons held in the core, so their levels are left out of the gap. Our DFT code has no PAW file of Eu, Gd or Yb with 4f in the core, so VASP calculated these cells. The undoped ones are our DFT code's.", "check_against_measurements": "This method missed its check: for six elements, differences between mean shifts were 0.32 V off, where 0.25 was allowed and predicting no change gives 0.44. That supports a large change's direction, and not its size. The other quantities are unchecked. Measured with Dy alone, in other stacks: about −0.25 V from a 1 nm cap, of which an unknown share reached the interface (Van Elshocht et al., Journal of Vacuum Science and Technology B 27, 209, 2009). Measured with Gd alone, in other stacks: about −0.35 V from a cap of unknown dose, though +0.11 V without the gate's silicon overlayer (Caraveo-Frescas et al., Applied Physics Letters, 2012).", "limits": "There is no silicon channel, gate metal or fixed charge, and the layer was put at the interface by hand. The potentials have no explicit long-range electrostatics. PET-MAD's energies favour large dipoles more than r²SCAN's do, so it probably exaggerates differences between layers. The slab's free faces can set its gap. The melt's height is fixed by an assumed volume for each oxide, which the added thickness mostly repeats.", "note": "This is one small glass. Its step scatters from glass to glass by 0.6 to 1.2 V, depending on the layer, so only the mean of many is a prediction. A state's shares are of its weight inside VASP's PAW spheres, and another division would give other shares.", "caution": "Some of these results are doubtful; see the notes after them.", "zero_of_the_shifts": "The blank only adds HfO₂ to HfO₂, which should shift nothing, yet its vacuum step lies 0.26 ± 0.05 V from that of the stack with no layer, for an unknown cause. So the zero of these shifts is unsure by about that much, and those from the blank were mostly more negative than the measured ones.", "threshold_shift_of_all_cells_V": {"mean": -0.475, "standard_error": 0.069, "cells": 128, "mean_from_the_stack_with_no_layer": -0.21}, "r2SCAN": {"vacuum_step_hafnia_less_silica_eV": -1.68, "slab_gap_eV": 4.136, "highest_filled_state_shares": {"Si": 0.0, "O": 0.94, "Hf": 0.06, "Gd": 0.0, "Dy": 0.0}, "lowest_empty_state_shares": {"Si": 0.0, "O": 0.18, "Hf": 0.59, "Gd": 0.19, "Dy": 0.04}, "threshold_shift_V": -0.099, "largest_force_left_eV_per_angstrom": 0.057, "dopants": {"Dy": {"effective_coordination_number": 5.09, "oxygen_bond_angstrom": 2.255, "share_of_its_oxygens_on_Si": 0.36, "share_of_its_oxygens_on_Hf": 0.73}, "Gd": {"effective_coordination_number": 5.12, "oxygen_bond_angstrom": 2.267, "share_of_its_oxygens_on_Si": 0.36, "share_of_its_oxygens_on_Hf": 0.68}}, "Si_O_Si_bridges": 41, "oxygens_on_one_Si": 14, "O_O_bonds": 0}, "structure_from_the_learned_potentials": {"cell_angstrom": [10.5, 10.5, 29.0], "elements": "Si O O Si O O O O O O O O O O Si O O O O Si O Si O Si O O O Si O O Si O Si Si O O O O O Si O O Si Si Si Si Si O O O O O O Si Si O O O Si Si Si Si O O O O O O Si Si O O O O O Hf O O Hf Hf O O O Hf Hf O Hf O Hf O O Hf O O O O O O O O O O Hf Hf O Hf O Hf Hf Hf O O Hf O O O O O O O O Hf O O O O O O Hf O O Hf O Hf Hf O Hf O Hf Hf Hf O O O O Gd Dy O Gd Gd O O O O O Gd O O Dy Gd Gd O O O", "tags": "01100000110010110111111101010010011001101110101111100110110000110000011012222112121222122211122222122121112111112111221112112121122211112221212211111111111111111111", "positions_angstrom": [[5.218, 5.362, 7.829], [3.673, 7.29, 16.967], [10.216, 2.044, 9.076], [4.324, 3.213, 5.94], [1.137, 1.319, 5.756], [6.629, 0.207, 5.958], [0.399, 10.289, 7.91], [4.559, 6.758, 7.27], [1.087, 4.592, 12.446], [3.944, 2.274, 16.474], [2.836, 3.386, 5.298], [2.194, 7.564, 6.486], [1.122, 8.608, 9.746], [7.838, 1.337, 8.076], [1.009, 3.024, 9.074], [9.06, 6.23, 9.895], [4.456, 1.588, 6.069], [9.162, 9.359, 9.747], [8.207, 5.874, 12.464], [9.468, 9.562, 11.388], [5.408, 5.355, 9.425], [4.206, 9.983, 9.249], [2.911, 0.168, 10.002], [7.12, 4.834, 13.059], [0.028, 6.51, 5.338], [9.603, 7.976, 11.881], [10.154, 7.907, 7.491], [2.781, 6.963, 15.667], [5.563, 3.87, 5.064], [4.366, 4.037, 7.363], [3.913, 1.838, 13.437], [4.326, 9.26, 6.117], [7.028, 4.199, 5.766], [9.426, 4.971, 8.956], [9.325, 4.854, 15.088], [3.38, 8.829, 8.482], [7.637, 2.713, 5.974], [5.264, 9.417, 10.351], [5.778, 8.786, 12.876], [1.472, 2.885, 6.034], [1.905, 2.818, 10.414], [4.717, 7.004, 11.328], [5.754, 8.238, 11.33], [0.607, 7.782, 6.168], [2.247, 3.84, 11.642], [0.201, 0.11, 6.289], [8.553, 6.906, 11.263], [7.793, 3.37, 13.225], [7.455, 1.066, 14.538], [1.148, 7.011, 15.843], [2.663, 9.132, 12.023], [1.792, 2.91, 7.626], [9.182, 0.542, 5.977], [4.849, 5.444, 10.941], [8.588, 2.173, 9.253], [9.522, 5.233, 7.387], [8.335, 3.795, 9.179], [3.008, 2.989, 12.823], [10.381, 8.952, 8.723], [7.81, 1.194, 6.474], [5.103, 0.162, 6.51], [3.623, 8.076, 7.056], [0.438, 4.528, 9.326], [8.001, 1.669, 10.628], [5.194, 0.178, 8.118], [0.514, 9.245, 5.453], [6.644, 5.122, 7.061], [0.252, 3.848, 5.561], [9.777, 5.136, 5.8], [1.797, 9.698, 10.791], [0.376, 10.472, 15.944], [8.309, 4.967, 5.078], [5.233, 10.132, 15.056], [5.452, 8.469, 22.111], [5.454, 5.75, 21.927], [1.956, 7.005, 23.509], [1.955, 5.751, 21.927], [6.724, 7.009, 18.707], [0.07, 3.434, 18.776], [5.45, 1.749, 23.5], [7.202, 10.091, 20.086], [3.7, 0.456, 23.865], [3.557, 9.743, 20.276], [7.201, 9.587, 22.397], [0.203, 4.342, 22.414], [1.95, 3.224, 22.118], [5.863, 1.256, 16.07], [7.199, 2.896, 23.934], [8.949, 1.749, 23.503], [8.952, 3.228, 22.122], [2.931, 0.817, 14.318], [7.235, 3.309, 18.438], [7.0, 3.147, 16.319], [7.201, 8.151, 23.931], [1.946, 0.501, 21.914], [8.956, 5.756, 21.933], [8.949, 0.502, 21.914], [1.954, 8.471, 22.11], [0.322, 4.658, 20.29], [0.2, 2.896, 23.936], [5.45, 0.498, 21.913], [6.916, 4.294, 20.164], [3.702, 4.339, 22.407], [2.011, 5.845, 19.807], [7.165, 10.408, 16.754], [5.518, 5.772, 19.724], [3.704, 8.153, 23.93], [7.246, 8.862, 18.037], [1.861, 0.657, 19.759], [3.425, 8.461, 18.566], [8.924, 4.438, 17.901], [3.62, 1.697, 19.898], [5.453, 7.003, 23.51], [8.35, 10.14, 12.429], [5.432, 4.633, 17.893], [0.689, 2.793, 15.324], [7.199, 0.455, 23.87], [3.706, 5.708, 23.882], [4.682, 0.826, 12.443], [1.552, 2.031, 18.014], [5.85, 1.783, 18.394], [3.703, 9.588, 22.393], [2.158, 10.0, 17.955], [1.523, 7.514, 18.821], [7.203, 5.708, 23.887], [9.14, 9.387, 18.429], [8.953, 8.474, 22.119], [0.334, 9.836, 20.284], [9.169, 0.402, 19.839], [5.453, 3.223, 22.115], [0.21, 5.709, 23.89], [1.949, 1.749, 23.502], [1.772, 4.589, 18.234], [5.245, 0.425, 19.797], [1.762, 1.297, 16.067], [3.878, 6.996, 19.837], [0.204, 9.59, 22.395], [0.198, 0.454, 23.87], [8.955, 7.006, 23.515], [3.914, 9.508, 13.521], [7.202, 4.342, 22.412], [0.416, 10.348, 11.454], [3.7, 2.897, 23.931], [0.207, 8.152, 23.929], [3.721, 4.566, 20.215], [7.328, 9.4, 14.586], [4.906, 4.286, 15.571], [6.53, 5.382, 14.514], [3.567, 3.222, 18.432], [8.869, 2.687, 15.077], [3.384, 4.831, 11.042], [3.221, 8.006, 14.532], [7.186, 7.689, 10.885], [7.987, 7.922, 16.265], [5.234, 9.48, 18.357], [0.901, 4.932, 14.539], [0.23, 1.87, 20.115], [5.874, 4.693, 11.984], [0.381, 8.723, 17.238], [6.926, 1.454, 12.367], [7.94, 5.761, 16.348], [3.071, 5.4, 15.197], [5.148, 2.525, 14.264], [8.742, 1.996, 18.647]]}, "structure_after_r2SCAN": {"cell_angstrom": [10.5, 10.5, 29.0], "elements": "Si O O Si O O O O O O O O O O Si O O O O Si O Si O Si O O O Si O O Si O Si Si O O O O O Si O O Si Si Si Si Si O O O O O O Si Si O O O Si Si Si Si O O O O O O Si Si O O O O O Hf O O Hf Hf O O O Hf Hf O Hf O Hf O O Hf O O O O O O O O O O Hf Hf O Hf O Hf Hf Hf O O Hf O O O O O O O O Hf O O O O O O Hf O O Hf O Hf Hf O Hf O Hf Hf Hf O O O O Gd Dy O Gd Gd O O O O O Gd O O Dy Gd Gd O O O", "tags": "01100000110010110111111101010010011001101110101111100110110000110000011012222112121222122211122222122121112111112111221112112121122211112221212211111111111111111111", "positions_angstrom": [[5.218, 5.362, 7.829], [3.859, 7.06, 16.784], [10.226, 2.015, 9.062], [4.324, 3.213, 5.94], [1.137, 1.319, 5.756], [6.629, 0.207, 5.958], [0.399, 10.289, 7.91], [4.559, 6.758, 7.27], [1.074, 4.482, 12.363], [4.016, 1.98, 16.32], [2.836, 3.386, 5.298], [2.194, 7.564, 6.486], [1.127, 8.577, 9.721], [7.838, 1.337, 8.076], [1.022, 2.985, 9.064], [9.137, 6.206, 9.885], [4.456, 1.588, 6.069], [9.175, 9.343, 9.758], [8.229, 5.806, 12.434], [9.518, 9.509, 11.386], [5.422, 5.318, 9.417], [4.221, 9.968, 9.241], [2.932, 0.144, 10.01], [7.171, 4.718, 13.001], [0.028, 6.51, 5.338], [9.631, 7.92, 11.885], [10.154, 7.907, 7.491], [2.937, 6.759, 15.497], [5.563, 3.87, 5.064], [4.366, 4.037, 7.363], [3.912, 1.693, 13.33], [4.326, 9.26, 6.117], [7.028, 4.199, 5.766], [9.464, 4.942, 8.95], [9.382, 4.688, 15.037], [3.38, 8.829, 8.482], [7.637, 2.713, 5.974], [5.309, 9.341, 10.279], [5.851, 8.733, 12.775], [1.472, 2.885, 6.034], [1.946, 2.734, 10.371], [4.759, 6.934, 11.32], [5.805, 8.16, 11.246], [0.607, 7.782, 6.168], [2.268, 3.748, 11.601], [0.201, 0.11, 6.289], [8.596, 6.847, 11.245], [7.836, 3.252, 13.153], [7.478, 0.902, 14.483], [1.31, 6.828, 15.706], [2.703, 8.999, 11.95], [1.792, 2.91, 7.626], [9.182, 0.542, 5.977], [4.875, 5.373, 10.934], [8.605, 2.153, 9.249], [9.522, 5.233, 7.387], [8.366, 3.778, 9.196], [2.987, 2.877, 12.805], [10.381, 8.952, 8.723], [7.81, 1.194, 6.474], [5.103, 0.162, 6.51], [3.623, 8.076, 7.056], [0.473, 4.491, 9.321], [8.047, 1.615, 10.618], [5.194, 0.178, 8.118], [0.514, 9.245, 5.453], [6.644, 5.122, 7.061], [0.252, 3.848, 5.561], [9.777, 5.136, 5.8], [1.828, 9.64, 10.769], [0.494, 10.225, 15.835], [8.309, 4.967, 5.078], [5.266, 9.96, 14.95], [5.568, 8.148, 21.934], [5.569, 5.429, 21.75], [2.071, 6.683, 23.332], [2.07, 5.43, 21.75], [6.873, 6.704, 18.519], [0.19, 3.116, 18.622], [5.566, 1.428, 23.323], [7.307, 9.786, 19.924], [3.816, 0.135, 23.688], [3.674, 9.405, 20.121], [7.317, 9.266, 22.22], [0.318, 4.021, 22.238], [2.065, 2.903, 21.941], [5.938, 1.028, 15.962], [7.315, 2.575, 23.757], [9.065, 1.428, 23.326], [9.068, 2.906, 21.945], [2.952, 0.635, 14.187], [7.353, 3.002, 18.305], [7.063, 2.906, 16.229], [7.317, 7.83, 23.754], [2.061, 0.179, 21.737], [9.072, 5.434, 21.756], [9.065, 0.181, 21.737], [2.07, 8.15, 21.934], [0.453, 4.33, 20.128], [0.316, 2.574, 23.759], [5.566, 0.177, 21.736], [7.029, 3.997, 20.015], [3.818, 4.018, 22.23], [2.135, 5.527, 19.644], [7.218, 10.146, 16.635], [5.65, 5.48, 19.557], [3.82, 7.831, 23.752], [7.354, 8.605, 17.891], [1.964, 0.329, 19.608], [3.53, 8.152, 18.412], [9.047, 4.093, 17.773], [3.723, 1.341, 19.772], [5.569, 6.682, 23.333], [8.406, 10.075, 12.422], [5.545, 4.376, 17.767], [0.772, 2.584, 15.307], [7.315, 0.133, 23.693], [3.821, 5.386, 23.705], [4.651, 0.699, 12.304], [1.68, 1.721, 17.902], [5.925, 1.508, 18.275], [3.819, 9.266, 22.216], [2.268, 9.685, 17.827], [1.658, 7.193, 18.66], [7.319, 5.387, 23.71], [9.243, 9.128, 18.269], [9.069, 8.152, 21.942], [0.446, 9.516, 20.121], [9.281, 0.092, 19.684], [5.568, 2.902, 21.938], [0.326, 5.387, 23.713], [2.065, 1.428, 23.324], [1.882, 4.285, 18.079], [5.348, 0.098, 19.641], [1.852, 1.067, 15.949], [4.013, 6.669, 19.635], [0.32, 9.268, 22.218], [0.313, 0.133, 23.693], [9.071, 6.685, 23.338], [3.972, 9.365, 13.418], [7.318, 4.02, 22.235], [0.465, 10.293, 11.464], [3.816, 2.576, 23.754], [0.323, 7.831, 23.752], [3.838, 4.275, 20.082], [7.431, 9.201, 14.472], [4.977, 4.069, 15.469], [6.576, 5.215, 14.469], [3.706, 2.898, 18.316], [8.951, 2.507, 14.981], [3.42, 4.743, 11.052], [3.367, 7.797, 14.362], [7.235, 7.61, 10.815], [8.116, 7.715, 16.152], [5.34, 9.166, 18.219], [0.98, 4.739, 14.483], [0.335, 1.541, 19.944], [5.911, 4.599, 11.944], [0.487, 8.456, 17.101], [6.897, 1.328, 12.312], [7.954, 5.556, 16.341], [3.198, 5.196, 15.035], [5.188, 2.348, 14.133], [8.818, 1.681, 18.531]]}, "notes_on_the_results": {"known_limit": "Where our DFT code holds a lanthanide's 4f shell in the core, it uses pslibrary's PAW files with an added f projector. That projector was set by agreement with VASP, so a repeat in VASP isn't wholly independent. "}, "run_times": ["melt and quench of 2 cells with the learned potential PET-MAD, 64 runs (164 atoms): 1,963 to 4,196 s each on 4 vCPUs (AMD EPYC, Intel Xeon).", "r²SCAN relaxation in VASP, 128 runs (164 atoms): 984 to 3,728 s each on 16 vCPUs (AMD EPYC, Intel Xeon).", "HSE06 single point in VASP, 4 runs (164 atoms): 1,331 to 1,927 s each on 16 vCPUs (AMD EPYC, Intel Xeon)."]}